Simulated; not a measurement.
{"material": "amorphous Co₆₃Nb₂₀Ta₁₀Fe₇", "nominal_atomic_percent": {"Co": 63.0, "Fe": 7.0, "Nb": 20.0, "Ta": 10.0}, "how_its_cells_were_made": "The learned potential PET-OMat-S 1.0 cooled 4 melts of about 100 atoms (starting temperature 1900 to 2100 K) at 15 to 16 K/ps, with its pressure corrected to DFT's, to 45% of their starting temperature, and then to 300 K in a few ps. VASP, in r²SCAN at one k-point, with collinear spin from a ferromagnetic start, then relaxed each glass's atoms and volume at 0 K. So fast a quench leaves more disorder than a real glass has, and the composition may really crystallise or unmix.", "cell": "Number 4 of 4. One cell's values scatter about the glass's.", "atoms_in_the_cell": {"Co": 64, "Fe": 7, "Nb": 20, "Ta": 10}, "structure": {"method": "A learned potential's quench, relaxed in r²SCAN by VASP.", "cubic_cell_side_angstrom": 10.929, "positions_angstrom": {"Co": [[8.05, 3.15, 1.88], [3.41, 2.52, 4.08], [8.53, 7.2, 7.41], [8.66, 7.4, 3.51], [3.79, 7.8, 9.03], [7.51, 3.8, 6.67], [5.3, 0.17, 10.69], [3.09, 9.48, 5.28], [3.05, 9.64, 7.81], [9.43, 5.05, 3.34], [6.39, 8.07, 2.43], [3.7, 1.43, 1.29], [5.31, 9.68, 8.73], [2.2, 6.08, 9.25], [0.82, 10.32, 4.42], [1.34, 5.42, 6.93], [10.71, 6.89, 2.65], [3.41, 9.95, 1.02], [7.09, 8.93, 7.37], [6.06, 7.27, 8.81], [8.7, 2.77, 10.45], [3.68, 4.8, 3.24], [5.38, 3.89, 7.88], [6.61, 4.12, 0.23], [4.63, 2.7, 10.39], [0.64, 0.61, 2.38], [2.8, 3.85, 5.9], [6.97, 6.54, 0.12], [9.46, 9.61, 7.9], [6.74, 1.59, 0.61], [7.49, 1.13, 3.01], [2.11, 6.49, 2.53], [6.66, 1.74, 6.93], [7.78, 8.52, 9.67], [2.12, 2.42, 10.75], [0.48, 4.63, 1.7], [5.49, 6.51, 4.31], [8.53, 1.93, 5.34], [2.37, 7.52, 7.07], [5.07, 10.65, 6.56], [9.82, 5.08, 7.5], [10.83, 2.5, 0.49], [1.03, 1.95, 4.66], [6.2, 6.0, 6.96], [5.48, 10.62, 2.14], [1.89, 8.83, 10.09], [9.98, 9.35, 2.41], [0.98, 9.41, 6.61], [4.4, 2.24, 6.48], [9.91, 3.79, 5.46], [7.51, 3.47, 4.1], [1.9, 2.63, 2.31], [5.49, 9.82, 4.35], [9.65, 0.31, 3.97], [9.33, 6.73, 9.8], [6.71, 2.62, 9.25], [3.15, 6.24, 5.1], [0.91, 0.21, 0.13], [3.84, 5.67, 7.41], [4.96, 1.2, 8.45], [0.85, 1.8, 8.84], [9.88, 0.71, 9.57], [10.41, 6.37, 5.47], [3.12, 7.27, 0.43]], "Fe": [[8.62, 7.78, 1.19], [7.41, 9.92, 0.79], [4.81, 6.13, 1.6], [0.72, 3.12, 6.85], [0.78, 10.33, 8.65], [6.96, 8.08, 5.07], [7.81, 9.73, 3.27]], "Nb": [[7.68, 10.7, 5.9], [0.07, 7.44, 8.08], [3.03, 0.36, 9.71], [7.59, 0.12, 9.16], [9.61, 8.77, 5.42], [0.56, 6.77, 0.14], [0.22, 4.36, 9.49], [4.78, 5.46, 9.93], [5.59, 1.38, 4.52], [7.04, 5.57, 2.58], [1.29, 7.75, 4.62], [5.29, 8.52, 0.19], [5.32, 4.28, 5.18], [5.27, 3.18, 2.18], [9.2, 4.99, 0.7], [2.68, 4.6, 0.67], [9.16, 2.55, 7.99], [2.47, 0.85, 6.51], [9.18, 0.7, 1.13], [2.93, 3.39, 8.51]], "Ta": [[1.39, 9.0, 1.8], [7.74, 5.05, 8.93], [8.08, 5.75, 5.39], [3.03, 0.11, 3.39], [10.14, 2.68, 3.08], [4.76, 8.02, 6.43], [3.94, 8.11, 3.16], [10.51, 0.61, 6.47], [1.13, 4.67, 4.19], [10.09, 9.29, 10.51]]}}, "density": {"method": "The volume that VASP's r²SCAN gave after the learned potential's quench.", "known_error": "Against 31 measured amorphous metals it was 3% high on average, and its root-mean-square error in a change was 9%.", "g_per_cm3": 9.96}}